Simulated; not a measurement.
{"material": "amorphous Sb₁₉Se₄₀.₅Te₄₀.₅", "family": "chalcogenide glasses", "design": {"Ge": 0, "As": 0, "Sb": 19, "Si": 0, "Ga": 0, "chalcogens": {"Te": 50, "Se": 50}}, "nominal_atomic_percent": {"Sb": 19, "Se": 40.5, "Te": 40.5}, "method": "One small cell of this glass, which a learned potential quenched from the melt. r²SCAN-D3 in the DFT code relaxed the atoms without spin, in a cell whose volume the potential had set, and HSE06 was run on the result. A gap lies between a cell's highest filled and lowest empty levels at Γ. The gap without tail states leaves about four orbitals per hundred atoms out of each band. The formation energy is from the elements' crystals, with no correction. The quench is many orders of magnitude faster than any real melt's, and the glass has no hydrogen or pores, so a deposited film may be denser or lighter. This composition may crystallise or unmix when it is really melted. In tests r²SCAN-D3 lowered the potential's resting cells by 20 to 75 meV/atom, so the potential's structures are approximate. No glass with Sb and without Ge was compared with measurements. In such selenides this potential has given Sb four Se at 2.72 Å, where measured Ge–Ga–Sb–Se glasses have three at 2.58 Å, so this network may be its artefact.", "check_against_measurements": "None of these values has been checked against measurements.", "atoms_in_the_cell": {"Sb": 16, "Se": 33, "Te": 33}, "shows_crystalline_order": false, "formation_energy_ev_per_atom": -0.018, "r2scan_gap_ev": 0.322, "r2scan_gap_without_tail_states_ev": 0.883, "hse06_gap_ev": 0.533, "hse06_gap_without_tail_states_ev": 1.219, "relaxation": {"converged": true, "steps": 23, "energy_change_ev": -3.83, "largest_force_left_ev_per_angstrom": 0.045}, "structure_from_the_learned_potential": {"cubic_cell_side_angstrom": 13.901, "positions_angstrom": {"Sb": [[11.547, 7.679, 7.806], [7.343, 11.206, 4.358], [12.761, 5.933, 10.817], [4.748, 4.319, 1.484], [12.717, 13.142, 12.295], [10.746, 10.636, 5.543], [9.782, 4.549, 9.068], [7.35, 2.188, 3.061], [1.928, 9.791, 0.944], [3.615, 13.326, 7.469], [11.049, 11.457, 1.133], [13.845, 5.862, 2.897], [9.953, 4.992, 3.721], [5.177, 8.205, 2.693], [10.369, 1.609, 5.251], [3.897, 2.782, 6.127]], "Se": [[7.703, 0.709, 0.907], [9.181, 3.785, 6.013], [1.762, 13.207, 9.338], [13.243, 2.665, 11.992], [3.382, 11.693, 3.624], [9.862, 12.39, 3.831], [6.427, 13.583, 5.443], [4.462, 5.932, 4.278], [4.44, 1.689, 8.44], [12.542, 4.86, 0.808], [10.806, 2.514, 2.853], [12.224, 5.537, 4.891], [8.415, 10.308, 6.601], [8.529, 11.472, 0.228], [10.367, 1.74, 9.457], [1.246, 3.686, 3.639], [9.085, 7.06, 8.358], [8.744, 7.26, 4.787], [12.195, 8.395, 10.193], [7.357, 4.559, 2.058], [12.188, 10.663, 12.788], [0.427, 8.301, 13.258], [12.753, 2.072, 6.216], [1.787, 4.196, 6.807], [5.552, 6.814, 0.193], [4.784, 1.986, 2.878], [5.226, 10.222, 0.783], [2.528, 7.89, 2.593], [10.371, 5.208, 11.54], [2.383, 0.699, 5.506], [11.607, 0.075, 0.571], [12.315, 5.141, 8.286], [5.067, 3.022, 13.028]], "Te": [[13.439, 13.473, 6.162], [10.513, 6.382, 1.03], [1.287, 10.698, 9.236], [6.923, 0.103, 10.083], [5.12, 13.37, 12.151], [8.33, 8.589, 2.707], [8.113, 0.344, 7.173], [4.61, 9.967, 5.168], [5.509, 10.847, 8.773], [4.042, 6.966, 11.961], [0.806, 10.325, 6.518], [5.501, 7.976, 7.753], [2.04, 7.368, 9.247], [13.882, 10.854, 2.849], [9.15, 2.156, 13.322], [1.617, 6.033, 13.336], [7.31, 3.912, 12.177], [11.409, 12.378, 7.702], [1.14, 7.558, 6.573], [8.674, 9.991, 10.387], [5.93, 5.425, 6.238], [1.441, 0.125, 1.86], [1.58, 12.935, 13.25], [12.876, 1.802, 9.587], [12.056, 8.754, 2.637], [9.303, 12.668, 10.704], [1.905, 2.606, 12.091], [4.7, 10.734, 11.406], [8.636, 9.177, 13.035], [2.474, 4.596, 9.237], [1.562, 2.825, 1.145], [6.445, 6.859, 10.122], [5.268, 12.434, 2.033]]}}, "structure_relaxed_by_dft": {"cubic_cell_side_angstrom": 13.901, "positions_angstrom": {"Sb": [[11.826, 7.624, 7.602], [7.169, 11.712, 4.398], [12.324, 6.13, 10.957], [4.985, 4.288, 1.745], [12.278, 13.244, 11.905], [10.443, 10.39, 5.549], [9.528, 4.481, 8.857], [7.548, 2.041, 3.112], [1.93, 9.97, 1.32], [3.776, 13.594, 7.523], [11.242, 11.416, 1.004], [0.049, 6.095, 2.877], [10.162, 4.887, 3.719], [5.424, 8.364, 2.8], [10.129, 1.301, 5.108], [3.496, 3.066, 5.998]], "Se": [[7.563, 0.602, 0.913], [9.239, 3.684, 5.886], [1.89, 13.051, 9.449], [13.271, 2.71, 11.62], [3.143, 11.728, 3.714], [9.989, 12.324, 3.919], [6.528, 0.002, 5.756], [4.618, 6.008, 4.306], [4.606, 2.083, 8.205], [12.856, 4.785, 0.878], [10.702, 2.49, 2.699], [12.46, 5.353, 4.86], [7.944, 10.17, 6.323], [8.687, 10.903, 0.312], [10.332, 1.941, 9.544], [1.708, 4.027, 3.262], [9.025, 7.146, 7.707], [8.813, 7.057, 4.602], [12.104, 8.565, 9.98], [7.579, 4.328, 1.907], [12.339, 10.73, 12.639], [0.689, 8.463, 13.288], [12.561, 1.425, 6.175], [1.456, 4.03, 7.511], [6.117, 6.943, 0.444], [4.894, 2.09, 3.21], [5.283, 10.487, 0.954], [2.805, 7.91, 2.591], [9.75, 5.51, 11.276], [2.278, 0.708, 5.697], [11.335, 0.143, 0.235], [12.166, 5.113, 8.461], [4.907, 3.047, 13.126]], "Te": [[13.327, 12.834, 6.371], [10.669, 6.083, 0.902], [2.369, 10.565, 9.367], [6.615, 0.367, 10.071], [4.788, 13.743, 12.25], [8.667, 8.503, 2.563], [8.392, 0.478, 7.515], [4.664, 10.232, 5.21], [5.508, 10.643, 9.219], [4.652, 7.229, 12.311], [1.214, 10.098, 6.758], [5.206, 7.667, 7.918], [1.524, 6.913, 10.051], [13.809, 10.371, 3.292], [8.951, 1.919, 13.151], [2.109, 6.349, 13.101], [7.067, 3.806, 12.083], [11.29, 11.781, 7.868], [1.127, 7.31, 7.105], [8.449, 10.565, 10.002], [5.812, 5.318, 6.409], [0.917, 0.269, 1.51], [1.3, 13.373, 12.773], [12.82, 1.852, 9.127], [11.797, 8.586, 2.181], [8.665, 13.127, 11.477], [1.84, 2.065, 11.546], [4.695, 10.919, 11.852], [8.615, 9.151, 12.41], [2.866, 4.472, 9.577], [1.753, 2.896, 0.948], [7.266, 6.956, 9.637], [4.792, 12.741, 2.026]]}}, "run_times": ["a learned potential's quench at 0.5 K/ps in LAMMPS, 4 melts to a run, 4 runs (400 atoms): 4,528 to 5,902 s each on 4 vCPUs (AMD EPYC).", "a learned potential's quench of 6 small cells in LAMMPS (82 atoms): 258 s on 4 vCPUs (AMD EPYC).", "r²SCAN-D3 relaxation, 6 runs (78 to 82 atoms): 251 to 1,089 s each on 16 vCPUs (AMD EPYC, Intel Xeon).", "r²SCAN-D3 single point, 6 runs (78 to 82 atoms): 11 to 22 s each on 16 vCPUs (AMD EPYC, Intel Xeon).", "HSE06 single point, 6 runs (78 to 82 atoms): 34 to 69 s each on 16 vCPUs (AMD EPYC, Intel Xeon)."]}